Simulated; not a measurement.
{"formula": "Li8IrO6", "space_group": "R-3", "property": "lattice thermal conductivity", "of": {"temperature_K": 300}, "method": {"name": "harmonic phonons by finite displacements in r²SCAN", "program": "Our DFT code for the forces and phonopy 4.13 for the interpolation, with our own scripts for the force constants and sums", "known_error": "In our tests of r²SCAN, 11 of 136 crystals with a measured structure had an imaginary mode, and in 7 crystals whose lowest mode was at 20i to 73i cm⁻¹, VASP's lay within 9 cm⁻¹ of it."}, "notes": ["Its magnetic state has less symmetry than its space group, as has any distortion that comes with it, which can split modes, and where it makes two kinds of one named point, the softer is listed.", "Wavevectors q are in the reciprocal axes of the conventional cell.", "The values leave out spin–orbit coupling.", "The remaining notes are on the crystal's structure and ground state.", "The ground state's two gaps alone don't show whether spin–orbit coupling has inverted the bands.", "The magnetic orders were compared without spin–orbit coupling, which is strong on Ir, and can change which is lowest.", "r²SCAN can choose the wrong magnetic order, or give one to a crystal that really has none."], "caution": "Some of these results are doubtful; see the notes after them.", "structure": {"cell": {"a": 5.387, "c": 14.914}, "sites": [["Li", "6c", 0, 0, 0.3415], ["Li", "18f", 0.0159, 0.3676, 0.8827], ["Ir", "3a", 0, 0, 0], ["O", "18f", 0.0106, 0.3158, 0.0801]], "relaxed_in": "r²SCAN", "starting_structure": "a calculated one from the Materials Project"}, "values": {"conductivity_W_per_m_K": null}, "ground_state": {"method": "r²SCAN", "program": "our DFT code", "energy_above_hull_meV_per_atom": 13, "magnetic_order": "antiferromagnetic"}, "notes_on_the_results": {"notes": ["No conductivity was calculated, since the Boltzmann equation needs every phonon to be real.", "With so small a gap the electrons are smeared by 0.15 eV, as a metal's are, which can put some of them across it.", "There are imaginary modes at 1 of the 8 wavevectors that were calculated. The lowest calculated mode is 76i cm⁻¹ at q = (0, 0, 3/2). It has 53% of its kinetic energy on Li and 47% on O, and moves the atoms mostly perpendicular to c. Li moves furthest. So the crystal would distort at 0 K, unless zero-point motion prevents it. Heat can make such a structure stable, which harmonic phonons can't show.", "The remaining notes are on the crystal's structure and ground state.", "Without a U, the gap in r²SCAN of a compound with moments on an open d shell can be several times too narrow.", "Spin–orbit coupling takes the ground state's largest spin moment from 0.50 to 0.17 μB."]}, "run_times": {"this_property": ["Our DFT code, r²SCAN single point, 266 runs (spin-polarised): from 32 s (30 atoms, 192 k-points) to 3.0 min (60 atoms, 250 k-points) on 16 vCPUs, summing to 5.1 h.", "phonopy, phonon spectrum and thermal properties from given force constants (15 atoms): 3 s on 4 vCPUs (AMD EPYC).", "phonopy, phonon density of states from given force constants (15 atoms): 2 s on 4 vCPUs (AMD EPYC).", "Together these used 82 vCPU-hours."]}}